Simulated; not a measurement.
{"formula": "La4BiNSe2", "space_group": "Cmcm", "property": "Bader charges", "method": {"name": "r²SCAN+rVV10, with Bader's analysis of the density", "program": "our DFT code", "known_error": "In our tests on over 100 crystals, our DFT code's and VASP's mean charges of an element differed by 0.01 e in the median, and by about 0.3 e at most, in perchlorates, where our DFT code's match a calculation with all the electrons."}, "notes": ["Sites are numbered by element in the order of the structure's list, and are given only where an element's atoms differ by 0.05 e or more.", "A Bader charge is not an oxidation state: in a salt it's usually smaller, and in an alloy it also counts how the atoms share the space.", "Our own script averages the atoms' charges, and gives any maximum of the density on a bond between two like atoms of a non-metal or metalloid to those atoms.", "Electrons between the atoms, as in an electride, count as an atom's unless the density has a maximum there.", "The values leave out spin–orbit coupling."], "values": {"mean_charges_e": {"La": 1.6, "Bi": -1.71, "N": -1.7, "Se": -1.49}, "charges_of_unlike_sites_e": {"La1": 1.49, "La2": 1.72, "La3": 1.59}, "mean_basin_volumes_Å3": {"La": 24.4, "Bi": 50.2, "N": 16.7, "Se": 33.9}}, "structure": {"cell": {"a": 4.302, "b": 14.391, "c": 15.008}, "sites": [["La", "4a", 0, 0, 0], ["La", "4c", 0, 0.4192, 0.25], ["La", "8f", 0, 0.266, 0.6295], ["Bi", "4c", 0, 0.0999, 0.25], ["N", "4c", 0, 0.8317, 0.25], ["Se", "8f", 0, 0.3646, 0.0552]], "relaxed_in": "r²SCAN+rVV10", "starting_structure": "a calculated one from the Alexandria database"}, "ground_state": {"method": "r²SCAN+rVV10", "program": "our DFT code", "energy_above_hull_meV_per_atom": 82, "magnetic_order": "none"}, "run_times": {"this_property": ["Our DFT code, r²SCAN+rVV10 single point with Bader charges (16 atoms, 192 k-points): 23 s on 16 vCPUs (AMD EPYC)."]}}